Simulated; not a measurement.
{"formula": "La4AsNSe2", "space_group": "P2/m", "property": "plasma frequency and Fermi velocity", "method": {"name": "r²SCAN+rVV10", "program": "The DFT code and BoltzTraP2 26.3.1", "known_error": "In our tests on 28 metals, its plasma frequencies missed the measured ones by 13% in the median and were mostly too high, most of all in the magnets Fe and FeSn, at 1.7 and 2.6 times the measured."}, "notes": ["BoltzTraP2 interpolated the bands from 732 irreducible k-points. The sums over the Fermi surface are at 300 K, without spin–orbit coupling. The plasma frequency is Drude's, unscreened. All electrons are taken to have one mean free path λ, which isn't calculated. Correlations that make electrons heavier are left out."], "values": {"plasma_frequency_eV": 3.03, "rms_fermi_velocity_1e5_m_per_s": 4.93, "resistivity_times_mean_free_path_1e-16_ohm_m2": 27.8, "lowest_plasma_frequency_eV": 2.86, "highest_plasma_frequency_eV": 3.23, "resistivity_times_mean_free_path_along_best_axis_1e-16_ohm_m2": 24.3, "resistivity_times_mean_free_path_along_worst_axis_1e-16_ohm_m2": 30.4}, "structure": {"cell": {"a": 7.2, "b": 4.139, "c": 7.368, "beta": 108.9}, "sites": [["La", "2m", 0.2819, 0, 0.7862], ["La", "2n", 0.2667, 0.5, 0.2249], ["As", "1a", 0, 0, 0], ["N", "1e", 0.5, 0.5, 0], ["Se", "1f", 0, 0.5, 0.5], ["Se", "1g", 0.5, 0, 0.5]], "relaxed_in": "r²SCAN+rVV10", "starting_structure": "a calculated one from the Alexandria database"}, "ground_state": {"method": "r²SCAN+rVV10", "program": "dft", "energy_above_hull_meV_per_atom": 89, "magnetic_order": "none"}, "notes_on_the_results": {"notes": ["The plasma frequency is 3.23 eV normal to the bc plane, 2.98 along b and 2.86 along c, with a root mean square of 3.03. On their own k-mesh, these sums have 0.38 states per eV and atom at the Fermi level.", "The resistivity times λ is 24.3 × 10⁻¹⁶ Ω m² at 9° from the normal to the bc plane, 29.4 along b and 30.4 at 9° from c, with a harmonic mean of 27.8."]}, "run_times": {"this_property": ["r²SCAN+rVV10 single point with band energies, 5 runs (8 atoms, 240 k-points): from 14 s (bands at 288 k-points) to 23 s (bands at 320 k-points) on 16 vCPUs, summing to 92 s.", "BoltzTraP2, band interpolation and Boltzmann transport, 3 runs (8 atoms, 3 bands): from 3 s (288 irreducible k-points) to 5 s (732 irreducible k-points) on 4 vCPUs (AMD EPYC), summing to 12 s.", "Together these used 25 vCPU-minutes."]}}